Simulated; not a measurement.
{"formula": "SrFe2As2", "space_group": "I4/mmm", "property": "relaxed structure and ground state", "method": {"name": "HSEsol", "program": "dft", "in_general": "The crystal is relaxed with density functional theory in a plane-wave PAW code, using HSEsol, a hybrid of PBEsol with a quarter of exact exchange at short range, with spin. DFT starts from a learned potential's guess (PET-MAD or PET-OMat) where that lies near the starting structure, and from the starting structure too where the guess goes far. A few collinear magnetic orders are tried wherever a moment survives, and the relaxation keeps the starting symmetry unless such an order lowers it. All this is at 0 K, for perfectly ordered crystals, without zero-point energy, spin–orbit coupling, a Hubbard U or long-range dispersion forces. Here r²SCAN relaxes each crystal first and searches its magnetic orders. HSEsol then relaxes it again on a coarser k-mesh, and its energy is corrected to the usual mesh by the change that r²SCAN shows between the two. In HSE06, where we tested it, that leaves an error of about 2 meV per atom in an insulator, and up to 20 in a metal. Where both functionals give a crystal no moments and a gap of over 0.15 eV, and r²SCAN shows that the coarser mesh displaces its structure, that is corrected in the same way.", "caveats": ["HSEsol keeps HSE06's screening length, which HSE06's authors chose partly by its agreement with 13 solids' measured band gaps, and this crystal may have been among them."]}, "caution": "Some of these results are doubtful; see the notes after them.", "values": {"volume_Å3_per_atom": 19.92, "density_g_per_cm3": 5.82, "formation_energy_eV_per_atom": -0.689, "band_gap_eV": 0.18, "least_direct_gap_eV": 0.52, "magnetic_order": "antiferromagnetic", "net_spin_moment_μB_per_formula_unit": 0.0, "largest_atomic_spin_moment_μB": 3.17}, "structure": {"cell": {"a": 3.948, "c": 12.78}, "sites": [["Sr", "2a", 0, 0, 0], ["Fe", "4d", 0, 0.5, 0.25], ["As", "4e", 0, 0, 0.3637]], "relaxed_in": "HSEsol", "starting_structure": "a measured one from the Crystallography Open Database", "before_relaxation": {"space_group": "I4/mmm", "cell": {"a": 3.924, "c": 12.364}, "sites": [["Sr", "2a", 0, 0, 0], ["Fe", "4d", 0, 0.5, 0.25], ["As", "4e", 0, 0, 0.36]]}}, "measured": ["Measured at 297 K: a = 3.924 Å and c = 12.364 Å (Journal of Physics: Condensed Matter 20, 452201_1, 2008; COD 9016374). The relaxed volume is 4.6% larger. In the measured cell, the relaxed fractional coordinates put every atom within 0.05 Å of its measured place."], "notes_on_the_results": {"notes": ["Relaxed SrFe₂As₂: space group I4/mmm, 5 atoms in the primitive cell, 19.92 Å³ per atom, 5.82 g/cm³", "Neighbours: Sr has 8 As at 3.29 Å [SrAs₈ cube]. Fe has 4 As at 2.45 Å and 4 Fe at 2.79 Å [FeAs₄ tetrahedron]. As has 4 Fe at 2.45 Å and 4 Sr at 3.29 Å. The shortest Sr–Fe distance is 3.76 Å and Sr–Sr 3.95 Å.", "Formation energy: −0.689 eV per atom, from fcc Sr (space group Fm-3m, ferromagnetic in the lowest state that our search found in HSEsol, unlike the real metal), ferromagnetic bcc Fe (space group Im-3m) and black As (space group Cmce; HSEsol puts this form 19 meV per atom lower than grey As).", "Magnetism: antiferromagnetic, with no net moment. Spins are opposed in half of the Fe–Fe pairs at 2.79 Å and in all at 3.95 Å. The moments within atomic spheres, whose radii are about 0.4 of each atom's shortest bond and so grow with it, are Fe ±3.17 μB. r²SCAN searched the magnetic orders from ten collinear starts, and its best with opposed spins was then relaxed in HSEsol, as were parallel spins. In HSEsol it lies 279 meV per Fe below them, give or take 50 on these k-meshes. So that difference isn't given as the energy between orders. In r²SCAN itself, the best order with opposed spins lies 226 meV per Fe below parallel spins.", "This order strains the crystal by up to 2.6%, which is averaged out in the structure above.", "HSEsol began from r²SCAN's result, and ran on a coarser k-mesh. r²SCAN makes this crystal a metal, unlike HSEsol, so it can't correct the energy for that mesh, which may leave it off by a few meV per atom.", "r²SCAN had relaxed the crystal to 19.97 Å³ per atom.", "Band gap (HSEsol): 0.18 eV, indirect. The least direct gap is 0.52 eV. That is in the zone of the magnetic cell, which is twice as large as the crystal's primitive cell and folds its bands. On this structure r²SCAN has no gap."]}, "run_times": {"this_calculation": ["r²SCAN single point, 16 runs: from 4 s (5 atoms, 400 k-points, light settings) to 16 s (5 atoms, 972 k-points, spin-polarised) on 4 vCPUs (AMD EPYC), summing to 2.1 min.", "r²SCAN single point, 6 runs (spin-polarised): from 8 s (10 atoms, 288 k-points, light settings) to 29 s (20 atoms, 256 k-points) on 16 vCPUs (AMD EPYC), summing to 77 s.", "r²SCAN relaxation, 4 runs (5 atoms, 400 k-points): from 4 s (2 steps) to 21 s (spin-polarised, 8 steps) on 4 vCPUs (AMD EPYC), summing to 41 s.", "r²SCAN relaxation, 3 runs (spin-polarised): from 11 s (5 atoms, 972 k-points, 5 steps) to 27 s (20 atoms, 100 k-points, 5 steps) on 16 vCPUs (AMD EPYC), summing to 57 s.", "HSEsol single point, 5 runs (spin-polarised): from 50 s (5 atoms, 200 k-points) to 4.8 min (10 atoms, 100 k-points) on 16 vCPUs, summing to 14 min.", "HSEsol relaxation, 2 runs (spin-polarised, 5 steps): 5.3 min (5 atoms, 200 k-points) and 14 min (10 atoms, 100 k-points) on 16 vCPUs (Intel Xeon).", "r²SCAN single point with band energies, 4 runs (10 atoms, 504 k-points, spin-polarised): from 8 s (bands at 7 k-points) to 26 s (bands at 624 k-points) on 16 vCPUs, summing to 61 s.", "HSEsol single point with band energies, 3 runs (10 atoms, 90 k-points, spin-polarised): from 3.4 min (bands at 5 k-points) to 7.3 min (bands at 11 k-points) on 16 vCPUs (AMD EPYC), summing to 17 min.", "Together these used 15 vCPU-hours."]}}